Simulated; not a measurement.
{"formula": "La4NiGe3", "space_group": "Pmm2", "property": "Bader charges", "method": {"name": "r²SCAN, with Bader's analysis of the density", "program": "our DFT code", "known_error": "In our tests on over 100 crystals, our DFT code's and VASP's mean charges of an element differed by 0.01 e in the median, and by about 0.3 e at most, in perchlorates, where our DFT code's match a calculation with all the electrons."}, "notes": ["Sites are numbered by element in the order of the structure's list, and are given only where an element's atoms differ by 0.05 e or more.", "A Bader charge is not an oxidation state: in a salt it's usually smaller, and in an alloy it also counts how the atoms share the space.", "Our own script averages the atoms' charges, and gives any maximum of the density on a bond between two like atoms of a non-metal or metalloid to those atoms.", "Electrons between the atoms, as in an electride, count as an atom's unless the density has a maximum there."], "caution": "The crystal's structure or ground state is in some doubt; see the notes after the results.", "values": {"mean_charges_e": {"La": 1.24, "Ni": -1.07, "Ge": -1.29}, "charges_of_unlike_sites_e": {"La1": 1.25, "La2": 1.26, "La3": 1.26, "La4": 1.18, "Ge1": -1.24, "Ge2": -1.39, "Ge3": -1.25}, "mean_basin_volumes_Å3": {"La": 25.7, "Ni": 23.2, "Ge": 28.0}}, "structure": {"cell": {"a": 4.195, "b": 4.447, "c": 11.256}, "sites": [["La", "1a", 0, 0, 0], ["La", "1b", 0, 0.5, 0.4866], ["La", "1c", 0.5, 0, 0.7107], ["La", "1d", 0.5, 0.5, 0.2181], ["Ni", "1a", 0, 0, 0.2947], ["Ge", "1b", 0, 0.5, 0.7781], ["Ge", "1c", 0.5, 0, 0.4139], ["Ge", "1d", 0.5, 0.5, 0.9297]], "relaxed_in": "r²SCAN", "starting_structure": "a calculated one from the Alexandria database"}, "ground_state": {"method": "r²SCAN", "program": "our DFT code", "energy_above_hull_meV_per_atom": 128, "magnetic_order": "antiferromagnetic", "kind_of_order_is_decided_in_this_method": false}, "notes_on_the_results": {"notes": ["The remaining notes are on the crystal's structure and ground state.", "The magnetic order is undecided, since the lowest states are too close to rank with confidence. DFT often gives a metal weak moments that the real one lacks, so this one's may not be real."]}, "run_times": {"this_property": ["Our DFT code, r²SCAN single point with Bader charges (16 atoms, 252 k-points, spin-polarised): 83 s on 16 vCPUs (AMD EPYC)."]}}